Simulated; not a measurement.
{"formula": "PrRu4P12", "space_group": "Im-3", "property": "relaxed structure and ground state", "method": {"name": "r²SCAN+D3", "program": "our DFT code", "in_general": "The crystal is relaxed with density functional theory in our DFT code, a plane-wave PAW code, using r²SCAN+D3, with spin. That is r²SCAN, a meta-GGA functional, with the D3(BJ) correction for dispersion forces. DFT starts from a learned potential's guess (PET-MAD or PET-OMat) where that lies near the starting structure, and from the starting structure too where the guess goes far. A few collinear magnetic orders are tried wherever a moment survives, and the relaxation keeps the starting symmetry unless such an order lowers it. All this is at 0 K, for perfectly ordered crystals, without zero-point energy, spin–orbit coupling or a Hubbard U. D3 adds an attraction between pairs of atoms, whose strength goes by their elements and their numbers of neighbours. It is used with Becke–Johnson damping and without its three-body term. D4 has one, but its pair terms differ too, since they depend on charges and have other fitted numbers. In the binding between layers, chains or molecules, that difference outweighed the triples in about half of 38 crystals that we compared. For some elements the pairs' strength can change abruptly with the number of neighbours, which put steps of up to 75 meV per atom in the energies of their measured crystals as we scaled the cells. Such steps turned up with Cr, Mn, Fe, Co, Ni, Ge, Mo, Tc, Ru, Pd, In, Sn, W, Re, Tl and Pb, though seldom with some of them.", "caveats": ["Holding 4f in the core leaves false steps in formation energy. Beyond La's own error against measurement, our sesquioxides in plain r²SCAN are bound too weakly by 0.4 eV for each Pr, 0.25 for Nd and 0.1 for Sm, and too strongly by up to 0.1 for Tb to Er and 0.2 for Tm.", "The steps are smaller in alloys. The energy above competing phases mostly cancels these steps. A frozen 4f shell overstates the lanthanides' contraction. In our r²SCAN tests against measured cells, insulators' volumes were typically 2% too large with Pr or Nd and 1 to 2% too small with Dy to Tm, against 0.5% too large with Y, La or Lu.", "Our PAW files hold the 4f electrons of Pr in the core, as those of a trivalent ion, so its 4f moments and levels are left out unless a method treats that shell by name."]}, "notes": ["Pr is calculated as trivalent, with its 4f electrons held in the core, so their moment and levels are left out. Its PAW file is pslibrary's, regenerated by Quantum ESPRESSO 7.5's atomic code with an added f projector that was set by agreement with VASP.", "Holding 4f in the core leaves false steps in formation energy. Beyond La's own error against measurement, our sesquioxides in plain r²SCAN are bound too weakly by 0.4 eV for each Pr, 0.25 for Nd and 0.1 for Sm, and too strongly by up to 0.1 for Tb to Er and 0.2 for Tm. Gd's and Lu's, with 4f in the valence, are 0.15 and 0.2 too weak on that scale. The steps are smaller in alloys. The energy above competing phases mostly cancels these steps. A frozen 4f shell overstates the lanthanides' contraction. In our r²SCAN tests against measured cells, insulators' volumes were typically 2% too large with Pr or Nd and 1 to 2% too small with Dy to Tm, against 0.5% too large with Y, La or Lu.", "The dispersion term of r²SCAN+D3 can change abruptly with an atom's number of neighbours. As we scaled measured crystals' cells, this put steps of up to 7 meV per atom in the energies of some with Ru. We didn't check this crystal or its elements' references for such a step. One could make its cell and energy wrong."], "values": {"volume_Å3_per_atom": 15.29, "density_g_per_cm3": 5.86, "formation_energy_eV_per_atom": -0.785, "band_gap_eV": 0.0, "magnetic_order_without_4f_moments": "none"}, "structure": {"cell": {"a": 8.041}, "sites": [["Pr", "2a", 0, 0, 0], ["Ru", "8c", 0.25, 0.25, 0.25], ["P", "24g", 0, 0.1436, 0.3582]], "relaxed_in": "r²SCAN+D3", "starting_structure": "a calculated one from the Materials Project", "before_relaxation": {"space_group": "Im-3", "cell": {"a": 8.072}, "sites": [["Pr", "2a", 0, 0, 0], ["Ru", "8c", 0.25, 0.25, 0.25], ["P", "24g", 0, 0.1434, 0.3584]]}}, "notes_on_the_results": {"notes": ["Relaxed PrRu₄P₁₂: space group Im-3, 17 atoms in the primitive cell, 15.29 Å³ per atom, 5.86 g/cm³", "Neighbours: Pr has 12 P at 3.10 Å and 8 Ru at 3.48 Å. Ru has 6 P at 2.35 Å and 2 Pr at 3.48 Å [RuP₆ octahedron, angles 82 to 98°]. P has 2 P at 2.28 and 2.31 Å, 2 Ru at 2.35 Å and 1 Pr at 3.10 Å.", "Formation energy: −0.785 eV per atom, from double hcp Pr (space group P6_3/mmc), hcp Ru (space group P6_3/mmc) and black P (space group Cmce; measured enthalpies usually start from red P or else from white P, which lies higher).", "Magnetism: no moments survive from a start with parallel spins. Pr's 4f moment is left out, since its 4f electrons are held in the core.", "Band gap (r²SCAN+D3): none, so it is a metal. The density of states at the Fermi level, averaged over about 0.1 eV, is 0.25 per eV per atom."]}, "run_times": {"this_calculation": ["The learned potential PET-OMat, first guess at the structure, which DFT may not use (17 atoms): 8 s on 4 vCPUs (AMD EPYC).", "Our DFT code, r²SCAN+D3 single point, 4 runs (17 atoms): from 7 s (32 k-points, spin-polarised) to 16 s (7×7×7 k-mesh) on 4 vCPUs, summing to 41 s.", "Our DFT code, r²SCAN+D3 relaxation (17 atoms, 6×6×6 k-mesh, 5 steps): 8 s on 16 vCPUs (AMD EPYC).", "Our DFT code, r²SCAN+D3 single point with band energies (17 atoms, 6×6×6 k-mesh, bands at 57 k-points): 7 s on 16 vCPUs (Intel Xeon).", "s-dftd3, D3 dispersion energies at several volumes (17 atoms): 1 s on 4 vCPUs (AMD EPYC).", "Together these used 7.3 vCPU-minutes."]}}